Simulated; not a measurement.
{"formula": "TiTaVO6", "space_group": "P4_2nm", "property": "electric field gradients and quadrupole couplings", "method": {"name": "r²SCAN+U (U = 1.4 eV on Ti and 1 eV on V)", "program": "dft", "known_error": "In our tests on 74 crystals, none a known magnet or with a U, 83 quadrupole couplings lay typically 10% from the measured ones, but small ones can be far off, and in four salts with nearly degenerate d orbitals Fe's Mössbauer splittings were mostly 1.6 to 3 times too large."}, "notes": ["The gradients are for atoms at rest. Vzz is the tensor's principal value of largest size. A coupling is the size of eQVzz/h, for the isotope's tabulated quadrupole moment Q (Stone, IAEA, INDC(NDS)-0833, 2021). A site's number counts its element's sites in the structure's order.", "Spin–orbit coupling is left out, which can move the gradients at and beside Ta. In our tests it moved some heavy elements' by next to nothing, and Bi's in Bi₂Se₃ by over half.", "The gradients are those of the magnetic state, whose order, uneven filling of the orbitals or slight distortion can give a site a gradient or an asymmetry that the structure's symmetry forbids. Where it makes a site's atoms differ, the largest is given. An NQR line leaves out the hyperfine field of that order, which would split it.", "The remaining notes are on the crystal's structure and ground state.", "In our tests on oxides, the gap in r²SCAN with a U missed measured ones by 0.5 eV on average, and was about as often too wide as too narrow.", "r²SCAN+U can choose the wrong magnetic order, or give one to a crystal that really has none."], "caution": "Some of these results are doubtful; see the notes after them.", "structure": {"cell": {"a": 4.651, "c": 9.048}, "sites": [["Ti", "2a", 0, 0, 0], ["Ta", "2a", 0, 0, 0.3377], ["V", "2a", 0, 0, 0.6693], ["O", "4c", 0.1946, 0.1946, 0.1686], ["O", "4c", 0.1976, 0.1976, 0.84], ["O", "4c", 0.2012, 0.2012, 0.4989]], "relaxed_in": "r²SCAN+U (U = 1.4 eV on Ti and 1 eV on V)", "starting_structure": "a calculated one from the Alexandria database"}, "values": {"sites": {"Ti": {"Vzz_1e21_V_per_m2": 1.41, "asymmetry": 0.35, "isotope": "49Ti", "quadrupole_coupling_size_MHz": 8.42, "highest_NQR_line_MHz": 1.78}, "Ta": {"Vzz_1e21_V_per_m2": -11.2, "asymmetry": 0.92, "isotope": "181Ta", "quadrupole_coupling_size_MHz": 860, "highest_NQR_line_MHz": 167}, "V": {"Vzz_1e21_V_per_m2": -7.82, "asymmetry": 0.08, "Vzz_axis": "along c", "isotope": "51V", "quadrupole_coupling_size_MHz": 9.83, "highest_NQR_line_MHz": 2.11}, "O1": {"Vzz_1e21_V_per_m2": 3.01, "asymmetry": 0.56, "isotope": "17O", "quadrupole_coupling_size_MHz": 1.87, "highest_NQR_line_MHz": 0.531}, "O2": {"Vzz_1e21_V_per_m2": -3.07, "asymmetry": 0.49, "isotope": "17O", "quadrupole_coupling_size_MHz": 1.9, "highest_NQR_line_MHz": 0.546}, "O3": {"Vzz_1e21_V_per_m2": 3.3, "asymmetry": 0.91, "isotope": "17O", "quadrupole_coupling_size_MHz": 2.04, "highest_NQR_line_MHz": 0.548}}}, "ground_state": {"method": "r²SCAN+U", "program": "dft", "energy_above_hull_meV_per_atom": 4, "magnetic_order": "antiferromagnetic"}, "notes_on_the_results": {"notes": ["By Löwdin's projections, V's d orbitals hold 3.21 electrons, and dxy + dx²−y² − (dxz + dyz)/2 − dz² is −0.49, with z along the axis of Vzz. These counts move charge from anions to cations, so they compare only between sites with like neighbours, and to about 0.03 electron. A positive imbalance makes Vzz more positive, but uneven p orbitals, which aren't counted, often outweigh it.", "Where the asymmetry is near 1, Vzz's sign and axis say little.", "The remaining notes are on the crystal's structure and ground state.", "The electrons with a U may settle in several states, and this is the lowest that a search found in this cell."]}, "run_times": {"this_property": ["r²SCAN+U single point with electric field gradients (36 atoms, 96 k-points, spin-polarised): 48 s on 16 vCPUs (AMD EPYC).", "r²SCAN+U single point (36 atoms, 96 k-points, spin-polarised): 64 s on 16 vCPUs (AMD EPYC).", "Together these used 30 vCPU-minutes."]}}